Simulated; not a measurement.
{"formula": "YMg9Zn3", "space_group": "C2/m", "property": "plasma frequency and Fermi velocity", "method": {"name": "r²SCAN", "program": "The DFT code and BoltzTraP2 26.3.1", "known_error": "In our tests on 28 metals, its plasma frequencies missed the measured ones by 13% in the median and were mostly too high, most of all in the magnets Fe and FeSn, at 1.7 and 2.6 times the measured."}, "notes": ["BoltzTraP2 interpolated the bands from 13057 irreducible k-points. The sums over the Fermi surface are at 300 K, without spin–orbit coupling. The plasma frequency is Drude's, unscreened. All electrons are taken to have one mean free path λ, which isn't calculated. Correlations that make electrons heavier are left out."], "values": {"plasma_frequency_eV": 4.65, "rms_fermi_velocity_1e5_m_per_s": 7.5, "resistivity_times_mean_free_path_1e-16_ohm_m2": 18.0, "lowest_plasma_frequency_eV": 4.0, "highest_plasma_frequency_eV": 5.63, "resistivity_times_mean_free_path_along_best_axis_1e-16_ohm_m2": 13.1, "resistivity_times_mean_free_path_along_worst_axis_1e-16_ohm_m2": 22.7}, "structure": {"cell": {"a": 5.528, "b": 13.921, "c": 7.457, "beta": 110.91}, "sites": [["Y", "2a", 0, 0, 0], ["Mg", "2c", 0, 0, 0.5], ["Mg", "8j", 0.0978, 0.3918, 0.2089], ["Mg", "8j", 0.1716, 0.1771, 0.3412], ["Zn", "2d", 0, 0.5, 0.5], ["Zn", "4e", 0.25, 0.25, 0]], "relaxed_in": "r²SCAN", "starting_structure": "a calculated one from the Alexandria database"}, "ground_state": {"method": "r²SCAN", "program": "dft", "energy_above_hull_meV_per_atom": 18, "magnetic_order": "none"}, "notes_on_the_results": {"notes": ["The plasma frequency is 5.63 eV at 2° from a, 4.15 at 2° from the normal to the ab plane and 4.00 along b, with a root mean square of 4.65. On their own k-mesh, these sums have 0.30 states per eV and atom at the Fermi level.", "The resistivity times λ is 13.1 × 10⁻¹⁶ Ω m² along a, 21.7 normal to the ab plane and 22.7 along b, with a harmonic mean of 18.0."]}, "run_times": {"this_property": ["r²SCAN single point with band energies, 17 runs (13 atoms, 192 k-points): from 11 s (bands at 97 k-points) to 63 s (bands at 2,176 k-points) on 16 vCPUs, summing to 10 min.", "BoltzTraP2, band interpolation and Boltzmann transport, 4 runs (13 atoms, 6 bands): from 5 s (97 irreducible k-points) to 13 s (1,646 irreducible k-points) on 4 vCPUs (AMD EPYC), summing to 29 s.", "BoltzTraP2, band interpolation and Boltzmann transport, 2 runs (13 atoms, 6 bands): 45 s (4,599 irreducible k-points) and 11 min (13,057 irreducible k-points) on 32 vCPUs (AMD EPYC).", "Together these used 8.7 vCPU-hours."]}}